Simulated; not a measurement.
{"material": "amorphous Ti₀.₉P₀.₁O₂.₀₅ on InP", "family": "amorphous insulators on silicon, germanium and other cubic channels", "design": {"channel": "InP", "host": "Ti", "guest": "P", "share": 0.1, "nitrogen": 0}, "what": "one periodic stack of amorphous Ti₀.₉P₀.₁O₂.₀₅ and InP(001), with two interfaces", "formula": "In48Ti40O102P44", "method": "A stack is periodic, with two abrupt interfaces on InP(001), and has no native oxide, interlayer, hydrogen or fixed charge. Both of the channel's faces end in In. The insulator has just enough extra anions to take the electrons of the faces' cut bonds. The insulator was melted and quenched between the faces by the learned potential PET-MAD, with every mass set to 25 u, under restraints that keep the channel whole, its back bonds free of anions, the anions apart and the film unpolarised. Then r²SCAN relaxed it for up to about eight steps at one k-point, with the channel's inner planes held, and lined up the two sides by the potentials at their atoms. The insulator's edges are medians over 6 cells of the glass alone, which PET-MAD quenched and r²SCAN relaxed. They are from PBE0 with 1/ε∞ of exact exchange, in one snapshot of PET-MAD's zero-point and 300 K vibrations. The channel's edges are HSE06's at r²SCAN's lattice, with the valence edge raised as spin–orbit coupling raises r²SCAN's. The code is our DFT code, but for the channel's lattice and spin–orbit shift and the glass's ε∞, which are VASP's.", "check_against_measurements": {"summary": "This method failed its check, against internal photoemission from one group on 12 channels and photoemission from seven groups on silicon. Between channels, a change in the insulator's conduction edge over the channel's valence edge was 0.68 eV off (root mean square), where 0.5 was allowed and predicting no change gives 0.70. A change of insulator was 0.69 eV off for electrons, against 0.64, and 0.87 for holes, against 0.92. Without silica, both were about twice as far off as predicting no change. Against internal photoemission, the conduction edges of insulators other than silica lay 0.5 eV too low on silicon, on average, and 0.5 eV too high on germanium. Barriers for holes were 0.7 eV too high on average, and Al₂O₃'s and HfO₂'s on silicon 0.9 to 2.3 eV too high. Nine of the alloy channels weren't compared, SiGe among them. The channel's gap, which the barrier for electrons subtracts, is unchecked, as are the density, the permittivity and the bonds.", "properties": {}}, "caveats": ["The potential feels no long-range field, and it sets where the ions near the interface end up, and so the interface's dipole. Melting eight pairs again in r²SCAN moved their mean barriers by up to 0.7 eV, and the standard errors leave that out.", "A stack has a gap if r²SCAN gives it over 0.3 eV at its one k-point. The others are averaged in, and the mean is unsound if they are the majority.", "By our own rule, a cell is partly crystallised if its cations' strongest Bragg peak is over half a perfect crystal's. Glassy ones have 0.15 to 0.4 of it, and some lie between.", "The hybrid's gaps of these glasses can miss those of real films by about 2 eV either way. Silica's is 9.9 eV against a measured 8.9 (Afanas'ev and Stesmans, 2000)."], "this_stack": {"electron_barrier_ev": 1.512, "hole_barrier_ev": 2.27, "r2scan_gap_at_one_k_point_ev": 1.805}, "mean_of_all_stacks": {"electron_barrier_ev": 1.462, "hole_barrier_ev": 2.32, "percent_with_a_gap": 100.0}, "partly_crystallised": false, "strongest_bragg_peak_of_the_cations": 0.218, "mean_atom_of_the_channel_faces": {"bonds_to_insulator_anions": 2.5, "bonds_to_insulator_cations": 0.312, "bonds_along_the_face": 0.0, "share_with_under_four_bonds": 0.0}, "largest_force_left_ev_angstrom": 0.125, "quench_ps": 14.1, "structure_from_learned_potential": {"lattice_angstrom": [[11.81, 0.0, 0.0], [0.0, 11.81, 0.0], [0.0, 0.0, 31.856]], "sites_fractional": [["In", 0.0237, 0.9923, 0.4647], ["In", 0.225, 0.2456, 0.4645], ["In", 0.014, 0.5063, 0.4747], ["In", 0.2435, 0.7333, 0.4634], ["In", 0.4666, 0.9782, 0.4606], ["In", 0.7774, 0.2763, 0.4548], ["In", 0.5181, 0.4777, 0.4741], ["In", 0.7699, 0.7727, 0.4636], ["P", 0.1215, 0.3858, 0.4194], ["P", 0.3686, 0.1328, 0.4194], ["P", 0.1341, 0.8696, 0.4141], ["P", 0.3886, 0.6192, 0.4202], ["P", 0.6276, 0.3818, 0.4143], ["P", 0.8905, 0.1227, 0.4188], ["P", 0.6233, 0.8794, 0.4176], ["P", 0.8794, 0.6263, 0.4195], ["In", 0.0044, 0.2535, 0.3709], ["In", 0.2517, 0.0027, 0.3702], ["In", 0.9991, 0.7497, 0.371], ["In", 0.2568, 0.5056, 0.3725], ["In", 0.5002, 0.2509, 0.3714], ["In", 0.7531, 0.0052, 0.372], ["In", 0.4992, 0.7482, 0.3715], ["In", 0.7545, 0.5097, 0.3708], ["P", 0.125, 0.125, 0.3244], ["P", 0.375, 0.375, 0.3244], ["P", 0.125, 0.625, 0.3244], ["P", 0.375, 0.875, 0.3244], ["P", 0.625, 0.125, 0.3244], ["P", 0.875, 0.375, 0.3244], ["P", 0.625, 0.625, 0.3244], ["P", 0.875, 0.875, 0.3244], ["In", 0.0, 0.0, 0.278], ["In", 0.25, 0.25, 0.278], ["In", 0.0, 0.5, 0.278], ["In", 0.25, 0.75, 0.278], ["In", 0.5, 0.0, 0.278], ["In", 0.75, 0.25, 0.278], ["In", 0.5, 0.5, 0.278], ["In", 0.75, 0.75, 0.278], ["P", 0.125, 0.375, 0.2317], ["P", 0.375, 0.125, 0.2317], ["P", 0.125, 0.875, 0.2317], ["P", 0.375, 0.625, 0.2317], ["P", 0.625, 0.375, 0.2317], ["P", 0.875, 0.125, 0.2317], ["P", 0.625, 0.875, 0.2317], ["P", 0.875, 0.625, 0.2317], ["In", 0.0, 0.25, 0.1854], ["In", 0.25, 0.0, 0.1854], ["In", 0.0, 0.75, 0.1854], ["In", 0.25, 0.5, 0.1854], ["In", 0.5, 0.25, 0.1854], ["In", 0.75, 0.0, 0.1854], ["In", 0.5, 0.75, 0.1854], ["In", 0.75, 0.5, 0.1854], ["P", 0.125, 0.125, 0.139], ["P", 0.375, 0.375, 0.139], ["P", 0.125, 0.625, 0.139], ["P", 0.375, 0.875, 0.139], ["P", 0.625, 0.125, 0.139], ["P", 0.875, 0.375, 0.139], ["P", 0.625, 0.625, 0.139], ["P", 0.875, 0.875, 0.139], ["In", 0.0028, 0.9968, 0.0918], ["In", 0.2476, 0.2529, 0.0927], ["In", 0.001, 0.5027, 0.0939], ["In", 0.2511, 0.7482, 0.0928], ["In", 0.4996, 0.0009, 0.0922], ["In", 0.7482, 0.2505, 0.0926], ["In", 0.5071, 0.4925, 0.0935], ["In", 0.7531, 0.75, 0.0932], ["P", 0.1263, 0.3817, 0.047], ["P", 0.3793, 0.1346, 0.0458], ["P", 0.1229, 0.8657, 0.0454], ["P", 0.3809, 0.6186, 0.0502], ["P", 0.6238, 0.3693, 0.0441], ["P", 0.8771, 0.1274, 0.0462], ["P", 0.6288, 0.8756, 0.0457], ["P", 0.8873, 0.6352, 0.0478], ["In", 0.9754, 0.2787, 0.0034], ["In", 0.2605, 0.9942, 0.0077], ["In", 0.0287, 0.7234, 0.9909], ["In", 0.2675, 0.4924, 0.0007], ["In", 0.4921, 0.2508, 0.991], ["In", 0.7448, 0.0116, 0.0005], ["In", 0.5095, 0.7369, 0.0051], ["In", 0.7609, 0.5028, 0.0079], ["O", 0.424, 0.6144, 0.8253], ["O", 0.0299, 0.842, 0.9401], ["O", 0.9483, 0.0718, 0.9452], ["Ti", 0.5818, 0.2163, 0.5352], ["O", 0.7021, 0.2857, 0.7357], ["P", 0.346, 0.5727, 0.5399], ["O", 0.1721, 0.12, 0.7127], ["Ti", 0.3243, 0.8235, 0.6467], ["O", 0.3366, 0.147, 0.6539], ["O", 0.4599, 0.3268, 0.7087], ["Ti", 0.17, 0.3875, 0.568], ["O", 0.6928, 0.5439, 0.8169], ["Ti", 0.6134, 0.8049, 0.7323], ["O", 0.5244, 0.3427, 0.5169], ["O", 0.8808, 0.406, 0.9717], ["O", 0.6466, 0.5884, 0.5055], ["O", 0.6766, 0.728, 0.9031], ["Ti", 0.9883, 0.9626, 0.6013], ["O", 0.1646, 0.6159, 0.9706], ["O", 0.5883, 0.1514, 0.6609], ["O", 0.8792, 0.1065, 0.7187], ["O", 0.0842, 0.2682, 0.9544], ["O", 0.9961, 0.1779, 0.875], ["O", 0.5018, 0.8325, 0.5648], ["Ti", 0.3908, 0.8209, 0.9292], ["Ti", 0.4511, 0.4311, 0.9155], ["P", 0.6627, 0.6079, 0.9196], ["Ti", 0.6428, 0.1911, 0.9206], ["Ti", 0.0194, 0.4053, 0.6611], ["Ti", 0.8707, 0.2683, 0.8569], ["O", 0.1689, 0.2275, 0.6003], ["O", 0.2286, 0.3339, 0.6903], ["Ti", 0.1952, 0.2009, 0.6602], ["O", 0.7558, 0.458, 0.5726], ["O", 0.0642, 0.9744, 0.8776], ["O", 0.1274, 0.1138, 0.4915], ["O", 0.3065, 0.2494, 0.7736], ["Ti", 0.466, 0.0925, 0.6289], ["Ti", 0.9326, 0.1222, 0.6664], ["O", 0.517, 0.897, 0.9086], ["O", 0.6509, 0.875, 0.8353], ["O", 0.6163, 0.0657, 0.8869], ["O", 0.0198, 0.4868, 0.7129], ["O", 0.7611, 0.311, 0.8145], ["O", 0.0667, 0.5241, 0.9012], ["O", 0.1079, 0.4403, 0.6189], ["O", 0.9128, 0.1729, 0.8089], ["O", 0.2244, 0.1911, 0.8924], ["O", 0.6489, 0.7105, 0.5996], ["O", 0.1359, 0.8588, 0.5197], ["Ti", 0.7763, 0.9423, 0.8044], ["Ti", 0.7573, 0.3565, 0.6166], ["O", 0.3989, 0.3536, 0.8713], ["P", 0.3344, 0.8535, 0.7456], ["Ti", 0.5847, 0.7023, 0.5501], ["Ti", 0.7844, 0.5238, 0.5239], ["O", 0.452, 0.6941, 0.9468], ["O", 0.0127, 0.4879, 0.7902], ["O", 0.3918, 0.3925, 0.9716], ["O", 0.5696, 0.3285, 0.9315], ["P", 0.9499, 0.4447, 0.7506], ["O", 0.5861, 0.6653, 0.7503], ["Ti", 0.6717, 0.8943, 0.8888], ["Ti", 0.0912, 0.152, 0.9213], ["O", 0.3022, 0.5004, 0.7604], ["Ti", 0.5576, 0.5785, 0.796], ["O", 0.9162, 0.8609, 0.4902], ["O", 0.6901, 0.1923, 0.4982], ["O", 0.1415, 0.1011, 0.8046], ["O", 0.0284, 0.0611, 0.5623], ["O", 0.2435, 0.8231, 0.6001], ["Ti", 0.1978, 0.6096, 0.9118], ["Ti", 0.5984, 0.284, 0.6914], ["O", 0.3032, 0.9672, 0.7652], ["O", 0.5399, 0.04, 0.516], ["O", 0.1723, 0.3544, 0.8367], ["O", 0.236, 0.271, 0.5293], ["O", 0.984, 0.8181, 0.5791], ["O", 0.0702, 0.4323, 0.532], ["Ti", 0.2723, 0.8686, 0.5432], ["O", 0.2897, 0.6876, 0.531], ["Ti", 0.1706, 0.1309, 0.5509], ["Ti", 0.2921, 0.6124, 0.7996], ["O", 0.4634, 0.8582, 0.7411], ["O", 0.8162, 0.2086, 0.6404], ["Ti", 0.2997, 0.2494, 0.8497], ["O", 0.3997, 0.129, 0.8448], ["Ti", 0.7278, 0.0944, 0.6079], ["O", 0.8477, 0.4209, 0.4875], ["O", 0.6097, 0.9795, 0.6089], ["O", 0.4658, 0.5968, 0.557], ["Ti", 0.623, 0.9452, 0.5471], ["Ti", 0.0788, 0.4638, 0.8431], ["Ti", 0.2364, 0.11, 0.7611], ["O", 0.2734, 0.0211, 0.5577], ["O", 0.3531, 0.8706, 0.4908], ["O", 0.3151, 0.5246, 0.916], ["O", 0.9342, 0.4051, 0.8673], ["O", 0.6568, 0.6093, 0.9692], ["O", 0.0276, 0.2494, 0.6669], ["O", 0.1705, 0.027, 0.9522], ["O", 0.6584, 0.1489, 0.9753], ["O", 0.7299, 0.0769, 0.7849], ["Ti", 0.1661, 0.9121, 0.9121], ["Ti", 0.3268, 0.3625, 0.7332], ["O", 0.6745, 0.815, 0.5187], ["Ti", 0.9966, 0.7632, 0.5247], ["O", 0.4253, 0.9359, 0.6413], ["O", 0.2732, 0.836, 0.7036], ["O", 0.8296, 0.4958, 0.7505], ["O", 0.7783, 0.2378, 0.9001], ["Ti", 0.4474, 0.0508, 0.8916], ["O", 0.372, 0.8764, 0.9822], ["O", 0.0864, 0.664, 0.4893], ["O", 0.6869, 0.2371, 0.5821], ["O", 0.3147, 0.9541, 0.8972], ["O", 0.558, 0.5461, 0.9015], ["O", 0.5568, 0.4411, 0.7726], ["O", 0.2938, 0.7582, 0.775], ["O", 0.7513, 0.031, 0.5568], ["O", 0.8834, 0.6424, 0.5254], ["O", 0.88, 0.422, 0.6425], ["O", 0.6449, 0.3861, 0.6534], ["Ti", 0.8176, 0.1898, 0.7611], ["O", 0.2385, 0.7639, 0.9102], ["O", 0.1869, 0.5925, 0.8419], ["O", 0.7759, 0.9137, 0.9475], ["O", 0.0591, 0.0315, 0.6466], ["O", 0.764, 0.5318, 0.9072], ["O", 0.7358, 0.855, 0.7592], ["O", 0.8545, 0.0074, 0.6293], ["Ti", 0.9136, 0.4999, 0.9245], ["Ti", 0.0099, 0.0596, 0.8283], ["Ti", 0.7123, 0.4202, 0.7807], ["O", 0.3536, 0.5038, 0.4993], ["O", 0.2823, 0.5019, 0.5726], ["O", 0.9352, 0.9508, 0.8004], ["O", 0.4383, 0.7245, 0.6437], ["O", 0.6368, 0.8228, 0.6769], ["O", 0.8236, 0.9505, 0.8705], ["Ti", 0.557, 0.8188, 0.6285], ["O", 0.9374, 0.3167, 0.7498], ["Ti", 0.9125, 0.945, 0.9207], ["O", 0.4763, 0.159, 0.581], ["O", 0.4538, 0.1398, 0.9358], ["O", 0.9229, 0.6253, 0.952]]}, "structure_after_r2scan": {"lattice_angstrom": [[11.81, 0.0, 0.0], [0.0, 11.81, 0.0], [0.0, 0.0, 31.856]], "sites_fractional": [["In", 0.0269, 0.9814, 0.4678], ["In", 0.2232, 0.2453, 0.4627], ["In", 0.0088, 0.4977, 0.4722], ["In", 0.2422, 0.7276, 0.4609], ["In", 0.4682, 0.9778, 0.4601], ["In", 0.7708, 0.265, 0.454], ["In", 0.5163, 0.4698, 0.4766], ["In", 0.7683, 0.7692, 0.4616], ["P", 0.1214, 0.3837, 0.4171], ["P", 0.3683, 0.1309, 0.4192], ["P", 0.1329, 0.8672, 0.4133], ["P", 0.3919, 0.6153, 0.4206], ["P", 0.6245, 0.3796, 0.4149], ["P", 0.8927, 0.1161, 0.4201], ["P", 0.6238, 0.8796, 0.4169], ["P", 0.8774, 0.6217, 0.4192], ["In", 0.0016, 0.2495, 0.3712], ["In", 0.2507, 0.0015, 0.3702], ["In", 0.9967, 0.7474, 0.371], ["In", 0.2581, 0.5059, 0.3721], ["In", 0.4996, 0.2498, 0.3713], ["In", 0.7541, 0.0058, 0.372], ["In", 0.4989, 0.7472, 0.3715], ["In", 0.7518, 0.5061, 0.3709], ["P", 0.125, 0.125, 0.3244], ["P", 0.375, 0.375, 0.3244], ["P", 0.125, 0.625, 0.3244], ["P", 0.375, 0.875, 0.3244], ["P", 0.625, 0.125, 0.3244], ["P", 0.875, 0.375, 0.3244], ["P", 0.625, 0.625, 0.3244], ["P", 0.875, 0.875, 0.3244], ["In", 0.0, 0.0, 0.278], ["In", 0.25, 0.25, 0.278], ["In", 0.0, 0.5, 0.278], ["In", 0.25, 0.75, 0.278], ["In", 0.5, 0.0, 0.278], ["In", 0.75, 0.25, 0.278], ["In", 0.5, 0.5, 0.278], ["In", 0.75, 0.75, 0.278], ["P", 0.125, 0.375, 0.2317], ["P", 0.375, 0.125, 0.2317], ["P", 0.125, 0.875, 0.2317], ["P", 0.375, 0.625, 0.2317], ["P", 0.625, 0.375, 0.2317], ["P", 0.875, 0.125, 0.2317], ["P", 0.625, 0.875, 0.2317], ["P", 0.875, 0.625, 0.2317], ["In", 0.0, 0.25, 0.1854], ["In", 0.25, 0.0, 0.1854], ["In", 0.0, 0.75, 0.1854], ["In", 0.25, 0.5, 0.1854], ["In", 0.5, 0.25, 0.1854], ["In", 0.75, 0.0, 0.1854], ["In", 0.5, 0.75, 0.1854], ["In", 0.75, 0.5, 0.1854], ["P", 0.125, 0.125, 0.139], ["P", 0.375, 0.375, 0.139], ["P", 0.125, 0.625, 0.139], ["P", 0.375, 0.875, 0.139], ["P", 0.625, 0.125, 0.139], ["P", 0.875, 0.375, 0.139], ["P", 0.625, 0.625, 0.139], ["P", 0.875, 0.875, 0.139], ["In", 0.0021, 0.9969, 0.0916], ["In", 0.248, 0.2514, 0.0926], ["In", 0.9992, 0.5039, 0.094], ["In", 0.2476, 0.7502, 0.093], ["In", 0.5001, 0.0005, 0.0915], ["In", 0.746, 0.2508, 0.0922], ["In", 0.5061, 0.493, 0.0929], ["In", 0.7495, 0.7525, 0.0926], ["P", 0.1243, 0.3813, 0.0471], ["P", 0.3758, 0.1307, 0.0442], ["P", 0.1153, 0.8602, 0.0442], ["P", 0.3756, 0.6186, 0.0501], ["P", 0.6188, 0.366, 0.0426], ["P", 0.8735, 0.1259, 0.0456], ["P", 0.6275, 0.8767, 0.0434], ["P", 0.878, 0.6299, 0.0468], ["In", 0.9658, 0.2869, 0.0058], ["In", 0.2544, 0.9885, 0.0072], ["In", 0.0128, 0.715, 0.9903], ["In", 0.2648, 0.491, 0.0007], ["In", 0.488, 0.2466, 0.9894], ["In", 0.7482, 0.0101, 0.9964], ["In", 0.4955, 0.744, 0.0047], ["In", 0.7504, 0.5014, 0.0045], ["O", 0.413, 0.5777, 0.8121], ["O", 0.0154, 0.8296, 0.9381], ["O", 0.9246, 0.0551, 0.9434], ["Ti", 0.5805, 0.2052, 0.5354], ["O", 0.705, 0.2701, 0.7307], ["P", 0.3401, 0.5697, 0.5426], ["O", 0.1604, 0.1104, 0.7166], ["Ti", 0.3157, 0.843, 0.6443], ["O", 0.3167, 0.1324, 0.6508], ["O", 0.4213, 0.3525, 0.6909], ["Ti", 0.1628, 0.3758, 0.5664], ["O", 0.6579, 0.5169, 0.8065], ["Ti", 0.6131, 0.8028, 0.7314], ["O", 0.5284, 0.3374, 0.5202], ["O", 0.87, 0.4037, 0.9689], ["O", 0.6472, 0.5691, 0.5104], ["O", 0.662, 0.7159, 0.8971], ["Ti", 0.038, 0.9307, 0.6003], ["O", 0.1511, 0.6072, 0.9707], ["O", 0.5487, 0.1605, 0.6751], ["O", 0.8789, 0.0849, 0.7166], ["O", 0.0601, 0.2569, 0.9541], ["O", 0.9784, 0.1659, 0.8743], ["O", 0.5024, 0.8216, 0.5645], ["Ti", 0.3774, 0.8098, 0.9272], ["Ti", 0.4368, 0.4208, 0.9141], ["P", 0.6499, 0.5968, 0.9152], ["Ti", 0.6279, 0.1801, 0.9175], ["Ti", 0.0219, 0.3822, 0.6609], ["Ti", 0.861, 0.2616, 0.8526], ["O", 0.1592, 0.2174, 0.5956], ["O", 0.1844, 0.3206, 0.6831], ["Ti", 0.1698, 0.165, 0.6578], ["O", 0.766, 0.4293, 0.5736], ["O", 0.0553, 0.9693, 0.8771], ["O", 0.1223, 0.1166, 0.4904], ["O", 0.3115, 0.247, 0.7605], ["Ti", 0.46, 0.102, 0.6328], ["Ti", 0.9293, 0.0924, 0.6633], ["O", 0.4984, 0.8788, 0.9006], ["O", 0.6407, 0.8694, 0.8287], ["O", 0.6043, 0.0491, 0.8847], ["O", 0.0142, 0.4865, 0.7078], ["O", 0.7596, 0.3009, 0.8076], ["O", 0.0543, 0.5225, 0.8969], ["O", 0.0851, 0.4285, 0.6144], ["O", 0.9232, 0.178, 0.8035], ["O", 0.2033, 0.176, 0.8967], ["O", 0.6445, 0.6997, 0.6012], ["O", 0.1389, 0.8535, 0.5145], ["Ti", 0.7791, 0.932, 0.8026], ["Ti", 0.757, 0.3254, 0.6176], ["O", 0.38, 0.3371, 0.8728], ["P", 0.3355, 0.8541, 0.7454], ["Ti", 0.5838, 0.6857, 0.5513], ["Ti", 0.7868, 0.5043, 0.5262], ["O", 0.4382, 0.6855, 0.9473], ["O", 0.0075, 0.4704, 0.7857], ["O", 0.3829, 0.387, 0.9705], ["O", 0.558, 0.3191, 0.9298], ["P", 0.947, 0.4368, 0.7448], ["O", 0.5783, 0.6582, 0.7417], ["Ti", 0.6557, 0.8795, 0.8828], ["Ti", 0.0642, 0.1362, 0.924], ["O", 0.2757, 0.497, 0.7489], ["Ti", 0.536, 0.5483, 0.7776], ["O", 0.9175, 0.8449, 0.4892], ["O", 0.6701, 0.1742, 0.4919], ["O", 0.1553, 0.1155, 0.8101], ["O", 0.0512, 0.0301, 0.5607], ["O", 0.2128, 0.8585, 0.6023], ["Ti", 0.1832, 0.6024, 0.9133], ["Ti", 0.5717, 0.3031, 0.6947], ["O", 0.3003, 0.9625, 0.7676], ["O", 0.5323, 0.029, 0.5185], ["O", 0.1615, 0.3428, 0.8363], ["O", 0.2447, 0.2669, 0.5272], ["O", 0.9968, 0.7936, 0.5766], ["O", 0.0688, 0.4151, 0.5276], ["Ti", 0.2735, 0.865, 0.5386], ["O", 0.288, 0.6884, 0.5362], ["Ti", 0.1816, 0.1264, 0.5474], ["Ti", 0.2766, 0.5998, 0.7909], ["O", 0.4646, 0.8592, 0.7418], ["O", 0.8094, 0.1705, 0.6386], ["Ti", 0.275, 0.2307, 0.8541], ["O", 0.3811, 0.117, 0.8442], ["Ti", 0.7579, 0.0587, 0.5965], ["O", 0.8428, 0.4086, 0.4864], ["O", 0.6307, 0.9684, 0.6046], ["O", 0.4601, 0.5883, 0.5606], ["Ti", 0.6221, 0.9289, 0.5438], ["Ti", 0.0705, 0.4557, 0.84], ["Ti", 0.239, 0.1098, 0.7619], ["O", 0.2888, 0.0185, 0.5491], ["O", 0.3548, 0.8625, 0.4879], ["O", 0.2998, 0.5154, 0.9146], ["O", 0.9245, 0.3971, 0.8643], ["O", 0.6485, 0.6013, 0.9643], ["O", 0.0124, 0.2224, 0.6592], ["O", 0.1494, 0.016, 0.9543], ["O", 0.6547, 0.1427, 0.9716], ["O", 0.7358, 0.0684, 0.785], ["Ti", 0.152, 0.9049, 0.9126], ["Ti", 0.2955, 0.359, 0.7205], ["O", 0.6659, 0.7942, 0.5158], ["Ti", 0.9973, 0.7437, 0.5227], ["O", 0.4326, 0.9401, 0.636], ["O", 0.2787, 0.8495, 0.7016], ["O", 0.8264, 0.489, 0.7466], ["O", 0.7581, 0.2282, 0.8922], ["Ti", 0.436, 0.038, 0.8895], ["O", 0.3663, 0.8722, 0.9803], ["O", 0.0924, 0.6514, 0.4877], ["O", 0.7017, 0.2057, 0.5767], ["O", 0.2996, 0.9487, 0.8991], ["O", 0.5438, 0.5353, 0.8985], ["O", 0.5607, 0.4175, 0.747], ["O", 0.2934, 0.7506, 0.7699], ["O", 0.7627, 0.9998, 0.5446], ["O", 0.8888, 0.6227, 0.5245], ["O", 0.8729, 0.3857, 0.6465], ["O", 0.6378, 0.3662, 0.6502], ["Ti", 0.8195, 0.1779, 0.7564], ["O", 0.2261, 0.7554, 0.9083], ["O", 0.1759, 0.5809, 0.8337], ["O", 0.7602, 0.8981, 0.9452], ["O", 0.0828, 0.0253, 0.6478], ["O", 0.7522, 0.5226, 0.9016], ["O", 0.7429, 0.844, 0.7564], ["O", 0.8872, 0.9786, 0.621], ["Ti", 0.9009, 0.4947, 0.9212], ["Ti", 0.0143, 0.0652, 0.8273], ["Ti", 0.7113, 0.4017, 0.7708], ["O", 0.3512, 0.5077, 0.5005], ["O", 0.2709, 0.4961, 0.5726], ["O", 0.9387, 0.9545, 0.8007], ["O", 0.4182, 0.7327, 0.6389], ["O", 0.6267, 0.823, 0.6762], ["O", 0.8128, 0.925, 0.8672], ["Ti", 0.5499, 0.8132, 0.6266], ["O", 0.935, 0.3095, 0.739], ["Ti", 0.8944, 0.9244, 0.9183], ["O", 0.4801, 0.1639, 0.5845], ["O", 0.4478, 0.1299, 0.9329], ["O", 0.9088, 0.6204, 0.9483]]}, "definitions": "The barrier for holes is the channel's valence edge less the insulator's, and that for electrons is the insulator's conduction edge less the channel's. By our own rule, the glass's valence edge passes over one filled level for every 20 anions, which in oxides usually puts it 0.2 to 0.7 eV under the highest, and with nitrogen can put it further. Its conduction edge passes over up to as many empty levels that are spread over fewer than ten atoms.", "run_times": ["r²SCAN and HSE06 on the channel's crystal in our DFT code (8 atoms): 28 s on 16 vCPUs (AMD EPYC).", "melt, quench and vibrations of the glass with PET-MAD, 6 runs (107 atoms): 1,741 to 2,108 s each on 4 vCPUs (AMD EPYC).", "r²SCAN relaxation of the glass in our DFT code, 6 runs (107 atoms): 352 to 681 s each on 16 vCPUs (AMD EPYC, Intel Xeon).", "levels of the glass in our DFT code, once with HSE06 and twice with dielectric-dependent PBE0, 6 runs (107 atoms): 315 to 547 s each on 16 vCPUs (AMD EPYC, Intel Xeon).", "melt and quench of the insulator on the channel with PET-MAD, 10 runs (234 atoms): 534 to 1,505 s each on 16 vCPUs (AMD EPYC, Intel Xeon).", "r²SCAN relaxation of the stack in our DFT code, 10 runs (234 atoms): 220 to 837 s each on 16 vCPUs (AMD EPYC, Intel Xeon)."]}